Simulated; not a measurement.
{"formula": "KLaPo2", "space_group": "R-3m", "property": "effective masses", "method": {"name": "r²SCAN+rVV10 without spin–orbit coupling or phonons, as the bare bands' conductivity masses, averaged over each edge's carriers at 300 K", "program": "The DFT code and BoltzTraP2 26.3.1", "known_error": "Without spin–orbit coupling, masses in compounds of Tl, Pb, Bi, Po or At can be far off, and in our tests on two lead chalcogenides were about four times the measured ones or more."}, "notes": ["A carrier's mass is the harmonic mean over directions.", "The distance to the next band is the least at one k-point, among the states within 0.1 eV of the edge.", "Spin–orbit coupling on its heavy atoms can change the masses markedly.", "Spin–orbit coupling splits a degenerate valence top, and can make the holes' density-of-states mass lighter.", "Coordinates of k are in the reciprocal axes of the conventional cell.", "The remaining notes are on the crystal's structure and ground state.", "Nearly all the compounds of Po from which the hull is built are copies of like elements' compounds, so a missing competing phase is likelier than usual.", "Without spin–orbit coupling, the gap in r²SCAN+rVV10 of a compound of Pb, Bi or Po can be far wider than the real one, as it is in PbTe and Bi₂Te₃.", "With spin–orbit coupling a gap in r²SCAN+rVV10 is usually too narrow, so it needn't be nearer the real one than the gap without."], "values": {"electron_mass_mₑ": 0.57, "electron_masses_by_direction_mₑ": {"in the ab plane": 0.53, "along c": 0.69}, "electron_density_of_states_mass_mₑ": 1.5, "effective_density_of_conduction_states_at_300_K_per_cm3": 4.4e+19, "conduction_bottom_at": "zone-boundary point k = (0, 0.5, 1)", "distance_to_the_next_conduction_band_eV": 0.79, "hole_mass_mₑ": 0.68, "hole_masses_by_direction_mₑ": {"in the ab plane": 0.51, "along c": 2.0}, "hole_density_of_states_mass_mₑ": 1.2, "effective_density_of_valence_states_at_300_K_per_cm3": 3.3e+19, "valence_top_at": "Γ", "distance_to_the_next_valence_band_eV": 0.0}, "structure": {"cell": {"a": 4.772, "c": 24.775}, "sites": [["K", "3a", 0, 0, 0], ["La", "3b", 0, 0, 0.5], ["Po", "6c", 0, 0, 0.241]], "relaxed_in": "r²SCAN+rVV10", "starting_structure": "a guess, made by putting other elements into another crystal's structure, with its cell estimated from like compounds, by learned potentials and a fit to DFT's volumes"}, "ground_state": {"method": "r²SCAN+rVV10", "program": "dft", "energy_above_hull_meV_per_atom": 0, "magnetic_order": "none"}, "notes_on_the_results": {"notes": ["Two bands meet at the valence top, to within 5 meV."]}, "run_times": {"this_property": ["r²SCAN+rVV10 single point with band energies, 2 runs (4 atoms, 64 k-points): 12 s (bands at 48 k-points) and 25 s (bands at 230 k-points) on 4 vCPUs (Intel Xeon).", "r²SCAN+rVV10 single point with band energies, 4 runs (4 atoms, 64 k-points): from 11 s (bands at 251 k-points) to 17 s (bands at 320 k-points) on 16 vCPUs (Intel Xeon), summing to 55 s.", "BoltzTraP2, band interpolation and Boltzmann transport (4 atoms, 4 bands, 741 irreducible k-points): 38 s on 4 vCPUs (AMD EPYC).", "Together these used 20 vCPU-minutes."]}}